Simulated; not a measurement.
{"formula": "Mg2SiO4", "space_group": "Imma", "property": "band gap's change with temperature", "method": {"name": "the non-adiabatic theory of Allen, Heine and Cardona, with r²SCAN's electrons and harmonic phonons from displaced atoms in a supercell, and a learned potential's thermal expansion", "program": "VASP 6.6.1, with our DFT code for the Born charges, the electronic permittivity and the expansion's effect on the gap; UPET 0.3.1 for the learned potentials; phonopy 4.13.0 to test the phonons; and our own scripts for the force constants, the longest polar waves, Fröhlich's estimate and the expansion", "known_error": "In our tests on tetrahedral group IV, III–V and II–VI semiconductors, 12 slopes near 300 K were typically 12% off measurement, mostly too gentle, and 15 zero-point shifts 40% off (most against the values in Miglio et al., arXiv:2011.12765), mostly too large in size, but other crystals may err far more: in LiH the method missed nearly all of the gap's measured fall from 0 to 300 K."}, "notes": ["The phonons were calculated in one supercell, of 112 atoms and with one wave vector for its electrons, and interpolated to a mesh of 14×14×14, with a correction for longer polar waves.", "The thermal expansion is by the quasi-harmonic approximation to first order, in the learned potential PET-OMAD, on a structure that the potential relaxed and DFT didn't. Its strains are put on the cell that is given, and DFT gives their effect on the gap.", "Such potentials' expansions are typically 10 to 20% off measurement, and sometimes far more, and they often err on which axis expands more.", "A broadening of the levels by 20 meV leaves the polar phonons' part of the slope unsure by about 20%, and usually too steep.", "Each shift, and each change of the cell, is from the static crystal, whose atoms are at rest. A band edge's shift is positive upward in energy. The edges' wave vectors are the ground state's, and a real or warm crystal may order its valleys otherwise. Excitons, spin–orbit coupling and the phonons' anharmonicity are left out.", "Fröhlich's binding, αħω, is what the field of the polar phonons alone would give a carrier at its band edge, and is only for comparison. Its mass is the square of the mean of √m over directions and over the edge's bands, a polar phonon's energy from the edge.", "A band edge's k is in the reciprocal vectors of the cell that is given.", "The remaining notes are on the crystal's structure and ground state.", "The measured crystal that matches it was made under high pressure, and may be only metastable at normal pressure.", "A real form can lie above another if it is made at high pressure or temperature. DFT can also misrank two forms, as r²SCAN puts rutile above anatase, and hcp Co above bcc.", "The gap in r²SCAN is typically 20 to 30% too narrow, by our tests."], "caution": "Some of these results are doubtful; see the notes after them.", "structure": {"cell": {"a": 5.7, "b": 11.439, "c": 8.248}, "sites": [["Mg", "4a", 0, 0, 0], ["Mg", "4e", 0, 0.25, 0.0289], ["Mg", "8g", 0.25, 0.6275, 0.25], ["Si", "8h", 0, 0.1198, 0.3831], ["O", "4e", 0, 0.25, 0.2828], ["O", "4e", 0, 0.25, 0.7826], ["O", "8h", 0, 0.0098, 0.2553], ["O", "16j", 0.239, 0.1227, 0.4926]], "relaxed_in": "r²SCAN", "starting_structure": "a measured one from the Crystallography Open Database"}, "values": {"slope_at_300_K_meV_per_K": null, "zero_point_shift_meV": null, "shift_at_300_K_meV": null}, "ground_state": {"method": "r²SCAN", "program": "our DFT code", "energy_above_hull_meV_per_atom": 38, "band_gap_eV": 5.59, "magnetic_order": "none"}, "notes_on_the_results": {"notes": ["No value is given.", "Halving that mesh moves the shifts at 0 and 300 K by 19 and 40 meV, and the slope by 0.20 meV/K, which is too much to trust them.", "The run's numbers follow all the same, and may be far off.", "At a fixed lattice, zero-point motion moves the valence edge (at the zone-boundary point k = (0, 1, 0)) by +565 meV and the conduction edge (at Γ) by −256, and so the gap by −820.", "At 300 K these are +607, −292 and −898 meV.", "For comparison, the long-range field of polar phonons alone would bind a hole by 570 meV (α = 6.2, with ⟨√m⟩² = 5.4 electron masses), and an electron by 156 meV (α = 1.7, with ⟨√m⟩² = 0.41 electron masses).", "That is Fröhlich's αħω, with ε∞ = 2.9, ε₀ = 7.6 and a mean polar phonon of 92 meV.", "The phonons' mean energy is 59 meV.", "The atoms' root mean square displacements along one axis at 0 and 300 K are, in pm: O 5.0 and 6.4; Mg 4.7 and 6.5; Si 3.8 and 5.2.", "The expansion changes the volume by +1.07% at 0 K and +1.44% at 300 K, by which temperature it has changed a by +0.76%, b by +0.44% and c by +0.23%.", "That would move the gap by −67 meV at 0 K and −88 meV at 300 K, with a slope of −0.146 meV/K.", "A second learned potential, PET-MAD, gives its own expansion, likewise of a structure that it relaxed, which moves the gap by −75 meV at 0 K and −99 meV at 300 K, with a slope of −0.170 meV/K.", "In all, the gap lies −887 meV from the static crystal's at 0 K, and −986 meV at 300 K.", "Near 300 K it changes by −0.730 meV/K: −0.584 by vibrations and −0.146 by expansion.", "With the static gap of 5.59 eV in r²SCAN, that leaves 4.61 eV at 300 K.", "None of these shifts is settled.", "A hole couples so strongly that it may well trap itself, which this theory leaves out.", "The valence edge's shift was taken 0.08 Å⁻¹ from it, at the nearest point that the sums' meshes hold, which makes it less sure.", "In VASP's runs for the vibrations, the gap between the wave vectors of the ground state's edges is 5.55 eV before any shift.", "The remaining notes are on the crystal's structure and ground state.", "The crystal lies 38 meV per atom above another structure of this formula, a measured one (COD 9014297) in space group Pnma."]}, "run_times": {"this_property": ["Our DFT code, r²SCAN single point (28 atoms, 32 k-points): 11 s on 4 vCPUs (AMD EPYC).", "Our DFT code, r²SCAN single point, 7 runs (28 atoms, 160 k-points): 5 to 13 s each on 16 vCPUs (AMD EPYC), summing to 61 s.", "Our DFT code, r²SCAN DFPT permittivity and Born charges with their ground state (28 atoms, 32 k-points, further k-points of its own for the field's response): 10 s on 16 vCPUs (AMD EPYC).", "The learned potential PET-OMAD, relaxation, and quasi-harmonic phonons in supercells (28-atom unit cell): 7.9 min on 4 vCPUs (Intel Xeon).", "Our DFT code, r²SCAN single point with band energies, 7 runs (28 atoms, 32 k-points, bands at 37 k-points): 7 to 13 s each on 16 vCPUs (AMD EPYC), summing to 70 s.", "The learned potential PET-MAD, relaxation, and quasi-harmonic phonons in supercells (28-atom unit cell): 13 min on 4 vCPUs (AMD EPYC)."]}}